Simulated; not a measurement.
{"formula": "NiTiO3", "space_group": "P1", "property": "band gap", "method": {"name": "HSE06, without phonons or spin–orbit coupling", "program": "dft", "known_error": "In our tests on 44 magnetic insulators of 3d metals, HSE06 missed the measured gap, mostly an edge of absorption, by 0.7 eV on average, and was usually too wide."}, "notes": ["The least direct gap is taken within one spin.", "Excitations within a partly filled d shell can absorb light far below this gap.", "Coordinates of k are in the reciprocal axes of the conventional cell.", "The remaining notes are on the crystal's structure and ground state.", "r²SCAN+U can choose the wrong magnetic order, or give one to a crystal that really has none."], "caution": "The crystal's structure or ground state is in some doubt; see the notes after the results.", "structure": {"cell": {"a": 5.451, "b": 8.965, "c": 8.966, "alpha": 68.46, "beta": 84.95, "gamma": 85.05}, "sites": [["Ni", "1a", 0, 0, 0], ["Ni", "1a", 0.0001, 0.2518, 0.2455], ["Ni", "1a", 0.0835, 0.3993, 0.8997], ["Ni", "1a", 0.0905, 0.8975, 0.3956], ["Ni", "1a", 0.4858, 0.7485, 0.2519], ["Ni", "1a", 0.4893, 0.2515, 0.7458], ["Ni", "1a", 0.5897, 0.3985, 0.3972], ["Ni", "1a", 0.9915, 0.7474, 0.7457], ["Ti", "1a", 0.005, 0.5004, 0.5012], ["Ti", "1a", 0.0681, 0.6601, 0.1458], ["Ti", "1a", 0.0774, 0.1449, 0.6452], ["Ti", "1a", 0.4944, 0.496, 0.0044], ["Ti", "1a", 0.4962, 0.0093, 0.4869], ["Ti", "1a", 0.5784, 0.6422, 0.6475], ["Ti", "1a", 0.5837, 0.9023, 0.8933], ["Ti", "1a", 0.6036, 0.1453, 0.1349], ["O", "1a", 0.131, 0.3505, 0.691], ["O", "1a", 0.1367, 0.9592, 0.5976], ["O", "1a", 0.137, 0.842, 0.1994], ["O", "1a", 0.1466, 0.4656, 0.0994], ["O", "1a", 0.2763, 0.5448, 0.3553], ["O", "1a", 0.3014, 0.5994, 0.79], ["O", "1a", 0.3043, 0.0392, 0.8477], ["O", "1a", 0.3153, 0.1017, 0.2915], ["O", "1a", 0.439, 0.1908, 0.5438], ["O", "1a", 0.4465, 0.2949, 0.957], ["O", "1a", 0.446, 0.7031, 0.0336], ["O", "1a", 0.45, 0.7941, 0.4604], ["O", "1a", 0.6271, 0.8592, 0.6963], ["O", "1a", 0.6273, 0.9548, 0.0929], ["O", "1a", 0.6348, 0.3591, 0.1877], ["O", "1a", 0.6373, 0.458, 0.5986], ["O", "1a", 0.7693, 0.5489, 0.8523], ["O", "1a", 0.7798, 0.0472, 0.3519], ["O", "1a", 0.7978, 0.0968, 0.7887], ["O", "1a", 0.8012, 0.5997, 0.2932], ["O", "1a", 0.9344, 0.1996, 0.0493], ["O", "1a", 0.9334, 0.791, 0.9523], ["O", "1a", 0.9392, 0.6882, 0.5479], ["O", "1a", 0.9476, 0.2921, 0.4586]], "relaxed_in": "r²SCAN+U (U = 2.4 eV on Ni and 1.4 eV on Ti)", "starting_structure": "a calculated one from the Materials Project"}, "values": {"band_gap_eV": 3.56, "gap_type": "between opposite spins", "valence_top_at": "zone-boundary point k = (0, 0.5, 0.5)", "conduction_bottom_at": "zone-boundary point k = (0, 0, 0.5)", "least_direct_gap_eV": 3.64, "least_direct_gap_at": "zone-boundary point k = (0, 0, 0.5)", "sizes_of_the_largest_moments_within_atomic_spheres_μB": {"Ni": 1.71}}, "measured": ["Measured on TiNiO3 (R-3): ordered moment 2.25 μB (for Ni).", "Measured on NiTiO3 (R-3): ordered moment 2.3 μB (for Ni, neutron diffraction).", "Measured on NiTiO3 (trigonal, R-3): ordered moment 2.2 μB (for Ni, 4.2 K)."], "ground_state": {"method": "r²SCAN+U", "program": "dft", "energy_above_hull_meV_per_atom": 18, "band_gap_eV": 2.59, "magnetic_order": "ferrimagnetic", "kind_of_order_is_decided_in_this_method": false}, "notes_on_the_results": {"notes": ["The valence top is in the majority spin, and the conduction bottom in the other.", "The remaining notes are on the crystal's structure and ground state.", "The crystal lies 18 meV per atom above another structure of this formula, a measured one (COD 9007389) in space group R-3.", "The magnetic order is undecided, since the lowest states are too close to rank with confidence.", "The gap depends on the order: in r²SCAN+U and on the same k-points, another state, with opposed spins and no net moment, has a gap that is 0.06 eV wider."]}, "run_times": {"this_property": ["HSE06 single point with band energies (40 atoms, 16 k-points, bands at 1 k-point, spin-polarised): 3.4 min on 16 vCPUs (AMD EPYC)."]}}